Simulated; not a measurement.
{"formula": "Cs3Na3PbBr8", "space_group": "R-3m", "property": "refractive index and optical absorption", "method": {"name": "r²SCAN+rVV10 by independent particles, moved to HSE06's gap, without excitons, local fields, phonons or spin–orbit coupling", "program": "dft", "known_error": "In our tests on 54 crystals with direct gaps over 1.2 eV, it missed the refractive index measured below the gap by 3% on average, while Abbe numbers were about a quarter too high, and absorption near the edge was often only half the measured."}, "notes": ["The onsets share the error of HSE06's gap. In our tests on ten halides of Tl or Pb, HSE06 without spin–orbit coupling missed the measured gap by 0.3 eV on average, either way.", "In our tests on five halides of Tl or Pb, HSE06's gap with the coupling was 0.4 to 1.0 eV narrower than the measured one.", "Coordinates of k are in the reciprocal axes of the conventional cell.", "The remaining notes are on the crystal's structure and ground state.", "Without spin–orbit coupling, the gap in r²SCAN+rVV10 of a halide of Tl or Pb is typically about 10% too narrow.", "With spin–orbit coupling a gap in r²SCAN+rVV10 is usually too narrow, so it needn't be nearer the real one than the gap without."], "caution": "Some of these results are doubtful; see the notes after them.", "values": {"refractive_index_at_long_wavelengths": 1.76, "electronic_permittivity": 3.09, "refractive_index_at_589_nm": 1.8, "birefringence_at_long_wavelengths": 0.001, "birefringence_at_589_nm": 0.0, "abbe_number": 25, "onset_of_direct_absorption_at_1_per_μm_eV": 4.79, "onset_above_band_gap_eV": 0.37, "onset_of_direct_absorption_at_10_per_μm_eV": 4.85, "direct_absorption_at_589_nm_per_μm": 0, "efficiency_of_an_ideal_solar_cell_0.5_μm_thick_by_direct_absorption_percent": 0.0}, "structure": {"cell": {"a": 8.78, "c": 24.627}, "sites": [["Cs", "9d", 0.5, 0, 0.5], ["Na", "9e", 0.5, 0, 0], ["Pb", "3a", 0, 0, 0], ["Br", "6c", 0, 0, 0.2679], ["Br", "18h", 0.1684, 0.8316, 0.0665]], "relaxed_in": "r²SCAN+rVV10", "starting_structure": "a calculated one from the Alexandria database"}, "ground_state": {"method": "r²SCAN+rVV10", "program": "dft", "energy_above_hull_meV_per_atom": 54, "magnetic_order": "none"}, "notes_on_the_results": {"notes": ["Every transition is moved up by 0.52 eV, which makes the least direct gap 4.79 eV, as in HSE06. The band gap in HSE06 is 4.42 eV, and without phonons nothing is absorbed between the two.", "The transition across r²SCAN+rVV10's least direct gap, at the zone-boundary point k = (0, 0, 1.5), is allowed: its Kane energy 2|p|²/m is 1.01 eV, as a mean over polarisations (0.00 across c and 3.0 along c).", "The polarisations' onsets lie close together: their spread, from where one reaches 1 per μm to where all do, is 0.03 eV.", "Up to 12 eV, the mean ε₂, smoothed by 0.1 eV, has peaks of 3.2 at 5.6 eV, 4.6 at 6.4 eV and 4.1 at 9.7 eV.", "Spin–orbit coupling, which is left out, narrows the least direct gap by 0.62 eV, and may move the onsets by as much."]}, "run_times": {"this_property": ["HSE06 single point with band energies (15 atoms, 16 k-points, bands at 3 k-points): 19 s on 16 vCPUs (AMD EPYC).", "r²SCAN+rVV10 single point with independent-particle optics (15 atoms, 50 k-points, 155 bands, k·p interpolation between the k-points): 68 s on 4 vCPUs (Intel Xeon).", "r²SCAN+rVV10 single point with independent-particle optics (15 atoms, 50 k-points, 1 k-point for the optics, 43 empty bands): 47 s on 4 vCPUs (Intel Xeon).", "Together these used 13 vCPU-minutes."]}}